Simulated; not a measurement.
{"formula": "TlPaS3", "space_group": "R-3", "property": "refractive index and optical absorption", "method": {"name": "r²SCAN+rVV10 by independent particles, moved to HSE06's gap, without excitons, local fields, phonons or spin–orbit coupling", "program": "dft", "known_error": "In our tests on 54 crystals with direct gaps over 1.2 eV, it missed the refractive index measured below the gap by 3% on average, while Abbe numbers were about a quarter too high, and absorption near the edge was often only half the measured."}, "notes": ["If p, d or f levels of Tl and Pa form a band edge, spin–orbit coupling mixes them, which can brighten a weak or forbidden transition, though not one that parity forbids. r²SCAN+rVV10 misplaces the f levels of Pa, so the transitions from or to them are unreliable.", "The onsets share the error of HSE06's gap. In our three tests on gaps that end in an empty f level, HSE06 without spin–orbit coupling lay 0 to 1.1 eV above the measured optical gap.", "Coordinates of k are in the reciprocal axes of the conventional cell.", "The remaining notes are on the crystal's structure and ground state.", "Few compounds of Pa have been made, so a missing competing phase is likelier than usual.", "Without spin–orbit coupling, a narrow gap in r²SCAN+rVV10 of a compound of Sb, Te, Hg or Tl can be too wide as well as too narrow.", "With spin–orbit coupling a gap in r²SCAN+rVV10 is usually too narrow, so it needn't be nearer the real one than the gap without."], "caution": "Some of these results are doubtful; see the notes after them.", "values": {"refractive_index_at_long_wavelengths": 2.58, "electronic_permittivity": 6.66, "refractive_index_at_589_nm": 2.97, "refractive_index_at_589_nm_by_polarisation": {"across c": 3.03, "along c": 2.85}, "birefringence_at_long_wavelengths": 0.116, "birefringence_at_589_nm": 0.179, "abbe_number": null, "onset_of_direct_absorption_at_1_per_μm_eV": 2.16, "onset_above_band_gap_eV": 0.28, "onset_of_direct_absorption_at_10_per_μm_eV": 2.7, "direct_absorption_at_589_nm_per_μm": 0.15, "efficiency_of_an_ideal_solar_cell_0.5_μm_thick_by_direct_absorption_percent": 16.6}, "structure": {"cell": {"a": 7.067, "c": 20.502}, "sites": [["Tl", "6c", 0, 0, 0.1357], ["Pa", "6c", 0, 0, 0.3367], ["S", "18f", 0.0064, 0.3999, 0.9262]], "relaxed_in": "r²SCAN+rVV10", "starting_structure": "a calculated one from the Open Quantum Materials Database"}, "ground_state": {"method": "r²SCAN+rVV10", "program": "dft", "energy_above_hull_meV_per_atom": 0, "magnetic_order": "none"}, "notes_on_the_results": {"notes": ["Every transition is moved up by 0.78 eV, which makes the least direct gap 1.97 eV, as in HSE06. The band gap in HSE06 is 1.88 eV, and without phonons nothing is absorbed between the two.", "The transition across r²SCAN+rVV10's least direct gap, at the zone-boundary point k = (0, 0, 1.5), is forbidden or nearly so: its Kane energy 2|p|²/m is under 0.01 eV. No transition at that point up to 3.0 eV higher has a mean Kane energy of 1 eV.", "The polarisations' onsets lie close together: their spread, from where one reaches 1 per μm to where all do, is 0.01 eV.", "Up to 9 eV, the mean ε₂, smoothed by 0.1 eV, has peaks of 6.4 at 3.0 eV, 7.1 at 3.8 eV and 8.9 at 5.9 eV.", "Light of 589 nm lies above the direct gap, so the index there is the real part of a complex one, which we haven't tested and which can change fast with the wavelength. The mean index rises by 0.3344 from 656 to 486 nm, for an Abbe number of 5.9, which doesn't count, since the crystal absorbs at or near those wavelengths.", "Sunlight (AM1.5G) offers 17.5 mA/cm² above the band gap of 1.88 eV, of which a film 500 nm thick on a mirror, with no reflection at its front, absorbs 11.5 by direct transitions. With only the radiative loss of a perfect absorber with that gap, a film's efficiency would be 16.6%.", "Spin–orbit coupling, which is left out, narrows the least direct gap by 0.22 eV, and may move the onsets by as much. The absorption at 589 nm could then be much stronger."]}, "run_times": {"this_property": ["HSE06 single point (10 atoms, 4×4×4 k-mesh): 81 s on 16 vCPUs (Intel Xeon).", "r²SCAN+rVV10 single point with independent-particle optics (10 atoms, 4×4×4 k-mesh, 121 bands, k·p interpolation between the k-points): 82 s on 4 vCPUs (Intel Xeon).", "r²SCAN+rVV10 single point with independent-particle optics (10 atoms, 4×4×4 k-mesh, 1 k-point for the optics, 41 empty bands): 54 s on 4 vCPUs (Intel Xeon).", "Together these used 31 vCPU-minutes."]}}